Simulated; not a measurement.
{"formula": "Pt5InP", "space_group": "P4/mmm", "property": "Seebeck coefficient against doping and temperature", "of": {"carriers": "holes"}, "method": {"name": "Boltzmann equation at a constant relaxation time, on HSE06's bands with spin–orbit coupling, as our own script fitted them to its levels and r²SCAN's", "program": "The DFT code and BoltzTraP2 26.3.1", "known_error": "In our tests on five undoped semimetals at 300 K, it had the wrong sign in two, and missed the measured coefficients by 8 to 79 μV/K, while it gave another, Fe₂VAl, a false gap of about 1 eV. In later tests with the DFT code on ScAs and WSi₂, whose bands overlap by over 1 eV, it had the right signs, and missed their small coefficients by up to 7 μV/K. Our only test on a doped crystal whose bands overlap by over 0.1 eV in r²SCAN was Cu₃SbSe₄, which is really a semiconductor, and there it missed measured coefficients by up to 370 μV/K."}, "notes": ["Each mass is that of one parabolic band with as many holes and the same conductivity or Seebeck coefficient. Those are of the holes alone, and count the undoped crystal's own among them.", "The values without an axis are for grains of all orientations side by side.", "While one sign of carrier conducts, the coefficient depends on how the relaxation time changes with energy, and not on its length. The second set of values has scattering in proportion to the density of states, which in doped crystals missed measurements by more, nearly always falling short, and sometimes had the wrong sign. Among undoped semimetals it had the measured sign in CoSi, NbP, NbAs, TaAs and ScAs, but on r²SCAN's bands not in Fe₂VAl.", "Doping only moves the Fermi level in the static crystal's bands, which is crude at 10²¹ per cm³. Phonon drag and polarons are left out, and whether the crystal can be so doped or so heated isn't calculated."], "caution": "Some of these results are doubtful; see the notes after them.", "values": {"net_doping_per_cm3": [1e+18, 1e+19, 1e+20, 1e+21], "seebeck_coefficient_microvolt_per_K": {"300 K": [-1, -1, -1, 3], "600 K": [-2, -1, -1, 5], "900 K": [-3, -3, -2, 5]}, "seebeck_coefficient_with_scattering_by_density_of_states_microvolt_per_K": {"300 K": [4, 3, 2, -3], "600 K": [4, 4, 3, -4], "900 K": [5, 5, 4, -6]}, "seebeck_coefficient_by_axis_microvolt_per_K": {"a": {"300 K": [1, 1, 1, 8], "600 K": [3, 4, 4, 13], "900 K": [4, 4, 5, 16]}, "c": {"300 K": [-4, -4, -4, -3], "600 K": [-8, -8, -8, -7], "900 K": [-12, -12, -12, -10]}}, "conductivity_over_relaxation_time_1e18_per_ohm_m_s": {"300 K": [230, 230, 230, 230], "600 K": [230, 230, 230, 230], "900 K": [240, 240, 230, 240]}, "conductivity_over_relaxation_time_by_axis_1e18_per_ohm_m_s": {"a": {"300 K": [190, 190, 190, 200], "600 K": [190, 190, 190, 200], "900 K": [200, 200, 200, 210]}, "c": {"300 K": [310, 310, 310, 290], "600 K": [310, 310, 310, 290], "900 K": [320, 320, 310, 300]}}, "undoped_seebeck_coefficient_microvolt_per_K": {"300 K": -1, "600 K": -2, "900 K": -3}, "undoped_seebeck_coefficient_with_scattering_by_density_of_states_microvolt_per_K": {"300 K": 4, "600 K": 4, "900 K": 5}, "undoped_seebeck_coefficient_by_axis_microvolt_per_K": {"a": {"300 K": 1, "600 K": 3, "900 K": 4}, "c": {"300 K": -4, "600 K": -8, "900 K": -12}}, "undoped_conductivity_over_relaxation_time_1e18_per_ohm_m_s": {"300 K": 230, "600 K": 230, "900 K": 240}, "undoped_conductivity_over_relaxation_time_by_axis_1e18_per_ohm_m_s": {"a": {"300 K": 190, "600 K": 190, "900 K": 200}, "c": {"300 K": 310, "600 K": 310, "900 K": 320}}, "undoped_carriers_of_each_sign_per_cm3": {"300 K": 1.4e+21, "600 K": 1.5e+21, "900 K": 1.5e+21}, "fermi_level_below_the_valence_band_top_eV": {"300 K": [1.06, 1.06, 1.07, 1.19], "600 K": [1.06, 1.06, 1.07, 1.19], "900 K": [1.06, 1.06, 1.07, 1.18]}, "conductivity_mass_in_electron_masses": {"300 K": [0.28, 0.28, 0.28, 0.32], "600 K": [0.29, 0.29, 0.29, 0.32], "900 K": [0.3, 0.3, 0.3, 0.33]}, "seebeck_mass_in_electron_masses": {"300 K": [0.35, 0.35, 0.35, 0.57], "600 K": [0.38, 0.38, 0.39, 0.53], "900 K": [0.41, 0.41, 0.41, 0.51]}, "highest_power_factor_over_relaxation_time_1e10_W_per_m_K2_s": {"300 K": 0.24, "600 K": 0.54, "900 K": 0.57}, "doping_at_that_power_factor_per_cm3": {"300 K": 1e+21, "600 K": 1e+21, "900 K": 1e+21}, "seebeck_coefficient_at_that_power_factor_microvolt_per_K": {"300 K": 3, "600 K": 5, "900 K": 5}, "overlap_of_these_bands_eV": 1.67}, "structure": {"cell": {"a": 3.963, "c": 7.025}, "sites": [["Pt", "1a", 0, 0, 0], ["Pt", "4i", 0, 0.5, 0.2977], ["In", "1c", 0.5, 0.5, 0], ["P", "1b", 0, 0, 0.5]], "relaxed_in": "r²SCAN", "starting_structure": "a calculated one from the Materials Project"}, "ground_state": {"method": "r²SCAN", "program": "dft", "energy_above_hull_meV_per_atom": 0, "magnetic_order": "none"}, "notes_on_the_results": {"notes": ["The bands are r²SCAN's, corrected by a fit to HSE06's own levels at 42 k-points. Near the edges the fit misses a point that is left out of it by about 6 meV, on average.", "The bands have an overlap of 1.67 eV, against an overlap of 1.34 eV in r²SCAN with spin–orbit coupling. A narrow gap or an overlap can change much with the method, and these results with it.", "Within 0.3 eV of their top, the valence bands have maxima at a point near k = (0.02, 0.01, 0.4) (2 valleys). Here k is in the reciprocal axes of the conventional cell. Valleys with a barrier of under 15 meV between them count as one.", "BoltzTraP2 interpolated the bands from 806 k-points that symmetry leaves distinct, and misses further points in and around the overlap by about 10 meV.", "If the real crystal has a gap, even HSE06 may leave it too narrow or closed, since the structure was relaxed without one, which can move the bonds that set it.", "The undoped crystal's own electrons and holes change the coefficient by 10 μV/K or more up to 10²⁰ per cm³ at 300 K, up to 10²¹ at 600 K and up to 10²¹ at 900 K, and the second set's often at heavier doping and lower temperature too. Those values, of which some even have their sign reversed, hang on the overlap, and on giving electrons and holes the same relaxation time.", "The undoped values hang on the overlap, and the coefficient above all on the assumption that electrons and holes have the same relaxation time. At 300, 600 and 900 K the two sets disagree even in its sign, so the bands alone don't settle it.", "The highest power factor is sought among the dopings of 10¹⁷ to 10²¹ per cm³ that give the coefficient the carriers' own sign, and leave the Fermi level within 0.5 eV of the overlap. At 300, 600 and 900 K it is still rising at one of those limits. At 300, 600 and 900 K its coefficient is under 100 μV/K in size, so the carriers' own conduction of heat would leave a poor thermoelectric."]}, "run_times": {"this_property": ["r²SCAN+SOC single point with band energies, 11 runs (7 atoms, 486 k-points): from 10 s (bands at 1 k-point) to 27 s (bands at 133 k-points) on 16 vCPUs (AMD EPYC), summing to 3.4 min.", "Gaussian-process model of a hybrid's correction to the bands, 3 runs: 1 s each on 4 vCPUs, summing to 3 s.", "HSE06+SOC single point with band energies, 3 runs (7 atoms, 75 k-points, light settings): from 3.9 min (bands at 9 k-points) to 6.9 min (bands at 12 k-points) on 16 vCPUs (AMD EPYC), summing to 16 min.", "BoltzTraP2, band interpolation and Boltzmann transport (7 atoms, 11 bands, 806 irreducible k-points): 30 s on 4 vCPUs (Intel Xeon).", "BoltzTraP2, band interpolation and search for valleys (7 atoms, 11 bands, 806 irreducible k-points): 24 s on 4 vCPUs (Intel Xeon).", "Together these used 5.1 vCPU-hours."]}}